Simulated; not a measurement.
{"formula": "AgAuF4", "space_group": "Fddd", "property": "lattice thermal conductivity", "of": {"temperature_K": 600}, "method": {"name": "the phonons' Boltzmann equation with three-phonon, four-phonon and isotope scattering, and wave-like tunnelling between branches, on forces from r²SCAN", "program": "The DFT code, phono3py 4.13 and FourPhonon 1.3, with our own scripts for the force constants", "known_error": "In our tests near 300 K, some in PBEsol, crystals that were too anharmonic for this method or had imaginary modes came out at 0.3 to 4 times the measured value."}, "notes": ["The crystal is taken as perfectly ordered, and any mixing of its elements on one kind of site, as in a solid solution, would usually lower the conductivity, and greatly if their masses differ widely.", "Wavevectors q are in the reciprocal axes of the conventional cell.", "The values leave out spin–orbit coupling.", "The remaining notes are on the crystal's structure and ground state.", "r²SCAN puts Cu's and Ag's filled d levels too high, so such a compound's gap is typically 1 to 2 eV too narrow, and can close."], "caution": "Some of these results are doubtful; see the notes after them.", "structure": {"origin_choice": 2, "cell": {"a": 7.063, "b": 9.338, "c": 10.94}, "sites": [["Ag", "8a", 0.125, 0.125, 0.125], ["Au", "8b", 0.125, 0.125, 0.625], ["F", "32h", 0.0781, 0.3621, 0.9954]], "relaxed_in": "r²SCAN", "starting_structure": "a calculated one from the Alexandria database"}, "values": {"conductivity_W_per_m_K": null}, "ground_state": {"method": "r²SCAN", "program": "dft", "energy_above_hull_meV_per_atom": 41, "magnetic_order": "none"}, "notes_on_the_results": {"notes": ["The conductivity isn't settled, since at 600 K the calculated widths of its phonons are on average 30.4% of their frequencies, counting none as over 100%, and we trust this perturbation theory only up to 8%. Without four-phonon scattering, whose calculated rates are unsure once they are so high, the mean width would be 12.9%. The fitted force constants give no imaginary phonon.", "The solution itself came to 0.54 W/(m K), as a mean over directions. That and the figures below may be far off, and count as no values. In our tests, crystals that were too anharmonic mostly came out at 0.4 to 0.9 times their measured conductivities, but CuI at 4 times. The force constants were fitted to the forces in 118 randomly displaced supercells, with Born charges found by perturbation theory with r²SCAN.", "By direction, the solution came to 0.86 W/(m K) along a, 0.24 along b and 0.52 along c.", "The heat capacity is 2.65 MJ/(m³ K). In displacements as large as classical thermal motion's, the cubic forces are 27% of the harmonic ones. The strongest bonds set that figure, which says little of a loosely held atom. Over all the modes, most of which carry little heat, the phonons' widths are on average 30.4% of their frequencies, and would be 12.9% without four-phonon scattering. Four-phonon collisions make 50% of the scattering of those that carry the heat.", "Half of the heat is carried by phonons below 36 cm⁻¹, and nine tenths below 255, in a spectrum that reaches 587 and whose widest gap runs from 271 to 497. Half is carried by free paths of over 1.1 nm, in modes that hold 1.9% of the heat capacity. Half is carried by phonons that are faster than 1.3 km/s, and half by those that live longer than 0.70 ps. These medians follow whichever modes still carry the heat, so more scattering can raise them. Those figures are of the mean over directions. In the worst one, half of the heat is carried by modes that hold 0.50% of the heat capacity, and the carriers' velocities have a median component that way of 0.91 km/s, and their lifetimes a median of 1.3 ps. In the best, those are 1.7%, 1.3 km/s and 0.50 ps.", "By frequency, in steps of 100 cm⁻¹ from zero, the shares of the heat are 77, 8, 5, 0, 0 and 9%. By branch, counted from the lowest at each wavevector, the first 6 carry 21, 17, 20, 3, 2 and 1%, and the other 30 together 36%.", "These are the 8 modes with the largest shares of the heat on this mesh of 700 wavevectors, each with its number of equivalent wavevectors, its frequency, speed and lifetime, and their joint share: branch 3 at q = (1/7, 0, 0), ×2, 27 cm⁻¹, 4.0 km/s, 3.9 ps, 3.7%; branch 3 at q = (1/7, 1/5, 1/5), ×8, 34 cm⁻¹, 3.2 km/s, 1.7 ps, 3.2%; branch 3 at q = (1/7, 1/5, 0), ×4, 31 cm⁻¹, 3.5 km/s, 1.8 ps, 2.3%; branch 2 at q = (0, 0, 1/5), ×2, 9 cm⁻¹, 1.4 km/s, 21 ps, 2.1%; branch 3 at q = (0, 0, 1/5), ×2, 15 cm⁻¹, 2.5 km/s, 6.6 ps, 2.1%; branch 1 at q = (1/7, 0, 0), ×2, 8 cm⁻¹, 1.2 km/s, 20 ps, 1.8%; branch 1 at q = (0, 1/5, 0), ×2, 9 cm⁻¹, 1.2 km/s, 17 ps, 1.6%; branch 1 at q = (0, 1/5, 1/5), ×4, 11 cm⁻¹, 1.2 km/s, 11 ps, 1.6%. The modes nearest Γ also stand for the longer waves that the mesh misses, so their shares, and those of the lowest frequencies, depend on the mesh. The four-phonon rates are sampled at random, so the lifetime and share of a mode that is scattered mostly that way can be far off.", "It would be 58% higher without four-phonon scattering, the same with one isotope of each element, and the same by relaxation times. Tunnelling between modes gives 62% of it, or 0.34 W/(m K), which is left out of the shares of the heat above. Our own correction for the longest sound waves, which phono3py's mesh samples poorly, gives 4% of the conductivity. In grains of 100 nm, whose walls scatter every phonon, it is 0.53 W/(m K), or 98% as much. That includes 0.34 W/(m K) of tunnelling, which was calculated again with the walls' scattering added to the modes' widths. Of the heat in those grains, tunnelling aside, half is carried below 39 cm⁻¹ and nine tenths below 263, and the lowest three branches carry 57%. With tunnelling, the conductivity within such a grain is 0.85 W/(m K) along a, 0.23 along b and 0.51 along c. Tunnelling isn't calculated again for the mean values without four-phonon scattering and with one isotope of each element, but is held at 0.34 W/(m K).", "By the fitted force constants, the lowest optical mode at Γ is 54 cm⁻¹, moving the atoms mostly along c, with 69% of its kinetic energy on Au and 29% on F; and the lowest mode of the waves that double the cell, at the zone-boundary point q = (0, 0, 1), is 32 cm⁻¹, with 47% of its kinetic energy on Au, 28% on F and 25% on Ag. Under 40 cm⁻¹ the fit can be off by tens of cm⁻¹, and can hide a weak instability. A mode can be low because its atoms are heavy, so these shares needn't show which atom is held most loosely.", "At 600 K its phonons are strongly damped. Heat then also shifts their frequencies, which is left out, and can change the value by a third or more.", "A separate calculation of its harmonic spectrum, by frozen waves, found no imaginary mode at its own wavevectors.", "The remaining notes are on the crystal's structure and ground state.", "The crystal lies 41 meV per atom above another structure of this formula, a measured one (COD 4331391) in space group I4/mcm."]}, "run_times": {"this_property": ["Drawing of randomly displaced supercells: 1 s on 4 vCPUs (Intel Xeon).", "r²SCAN single point, 106 runs: from 6 s (48 atoms, 2×2×2 k-mesh) to 34 s (60 atoms, 16 k-points) on 16 vCPUs, summing to 28 min.", "r²SCAN single point, 16 runs (36 atoms): from 29 s (9 k-points) to 48 s (12 k-points) on 4 vCPUs (Intel Xeon), summing to 10 min.", "r²SCAN DFPT permittivity and Born charges with their ground state (12 atoms, 105 k-points, further k-points of its own for the field's response): 13 s on 16 vCPUs (Intel Xeon).", "phono3py and FourPhonon, phonon Boltzmann transport with three-phonon scattering and randomly sampled four-phonon processes, after a fit of force constants to given forces (12 atoms, 700 three-phonon q-points): 3.5 min on 16 vCPUs (AMD EPYC).", "Together these used 9.1 vCPU-hours."]}}